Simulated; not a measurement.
{"formula": "RbCu2ThCl8", "space_group": "P-1", "property": "relaxed structure and formation energy", "method": {"name": "r²SCAN+rVV10", "program": "our DFT code"}, "notes": ["The values with spin–orbit coupling rest on a further run, with no atom moved and the spins started along c. All the others leave it out. In our tests on ThN and ThTe, the coupling raised the formation energy by 0.01 eV per atom in our DFT code, but by 0.06 and 0.03 in VASP.", "The hull is built from a list of measured and predicted phases of these elements, in the same method. Most of those were relaxed by a learned potential and then loosely by DFT, which in a few left the potential's cell as it was.", "In our tests the cohesive energies of 22 transition metals missed by 0.4 eV per atom on average, and a compound carries its elements' errors in proportion.", "In our tests the cohesive energies of Th to Cm missed by up to 1 eV per atom.", "A label such as Cl1 counts that element's sites, in the structure's order.", "The formation energy is relative to bcc Rb, fcc Cu, fcc Th and Cl₂ molecules.", "Our list of phases has no other structure of this formula, so none was compared.", "r²SCAN binds monovalent Cu in halides too weakly against divalent Cu and the metal, by 0.3 to 0.5 eV for each Cu atom in our tests against measurement. So it makes the real CuCl, CuBr and CuI unstable, and halides with less Cu too stable.", "Thorium has no stable isotope, so this crystal is radioactive.", "Its gap is called direct or indirect in the zone of the magnetic cell, which is twice as large as the crystal's primitive cell and folds its bands.", "Without a U, the gap in r²SCAN+rVV10 of a compound with moments on an open d shell can be several times too narrow.", "r²SCAN+rVV10 can choose the wrong magnetic order, or give one to a crystal that really has none."], "caution": "Some of these results are doubtful; see the notes after them.", "values": {"formation_energy_eV_per_atom": -1.703, "energy_above_hull_meV_per_atom": 100, "cohesive_energy_eV_per_atom": 3.86, "band_gap_eV": 0.35, "gap_is_direct": true, "least_direct_gap_eV": 0.35, "density_g_per_cm3": 3.65, "volume_Å3_per_atom": 27.63, "magnetic_order": "antiferromagnetic", "kind_of_order_is_decided_in_this_method": true, "net_moment_μB_per_formula_unit": 0.0, "formation_energy_with_spin_orbit_eV_per_atom": -1.702, "band_gap_with_spin_orbit_eV": 0.35, "dimensions_of_bonding": 3, "is_polar": false, "nearest_neighbours_Å": {"Cu–Cl": 2.23, "Th–Cl": 2.63, "Rb–Cl": 3.35}, "neighbours": {"Rb": "10 Cl at 3.35 to 3.81 Å and 4 Cu (2 at 3.75 and 2 at 3.86 Å) [2 more Cl at 4.24 Å]", "Cu": "4 Cl at 2.23 to 2.38 Å [CuCl₄, with angles of 93 to 150°]", "Th": "6 Cl (2 at 2.63, 2 at 2.71 and 2 at 2.75 Å) [ThCl₆ octahedron, angles 84 to 96°]", "Cl1": "1 Th at 2.63 Å and 1 Rb at 3.35 Å", "Cl2": "1 Cu at 2.31 Å, 1 Th at 2.75 Å and 2 Rb at 3.73 and 3.81 Å", "Cl3": "2 Cu at 2.23 and 2.27 Å (87° apart) and 1 Rb at 3.38 Å", "Cl4": "1 Cu at 2.38 Å, 1 Th at 2.71 Å and 1 Rb at 3.45 Å"}, "shortest_distances_of_other_pairs_Å": {"Cu–Cu": 3.09}, "lowest_mixture_of_other_formulas": [{"formula": "Rb2ThCl6", "space_group": "C2/c", "share_of_atoms": 0.375, "formation_energy_eV_per_atom": -2.536, "structure_is_by_analogy": true}, {"formula": "Cu3Cl4", "space_group": "I-42m", "share_of_atoms": 0.292, "formation_energy_eV_per_atom": -0.725, "structure_is_from": "OQMD"}, {"formula": "ThCl4", "space_group": "I4_1/a", "share_of_atoms": 0.208, "formation_energy_eV_per_atom": -2.589, "structure_is_from": "the Materials Project"}, {"formula": "CuCl2", "space_group": "C2/m", "share_of_atoms": 0.125, "formation_energy_eV_per_atom": -0.804, "structure_is_from": "the Materials Project"}], "energy_above_that_mixture_meV_per_atom": 100}, "structure": {"cell": {"a": 6.946, "b": 6.554, "c": 8.91, "alpha": 59.97, "beta": 83.19, "gamma": 70.99}, "sites": [["Rb", "1a", 0, 0, 0], ["Cu", "2i", 0.4456, 0.08, 0.1402], ["Th", "1b", 0, 0, 0.5], ["Cl", "2i", 0.1989, 0.6648, 0.4094], ["Cl", "2i", 0.1563, 0.3117, 0.2079], ["Cl", "2i", 0.3701, 0.2751, 0.8508], ["Cl", "2i", 0.3195, 0.8869, 0.7049]], "relaxed_in": "r²SCAN+rVV10", "before_relaxation": {"source": "a calculated one from the Alexandria database", "space_group": "P-1", "cell": {"a": 7.316, "b": 7.625, "c": 8.78, "alpha": 67.51, "beta": 88.11, "gamma": 64.26}, "sites": [["Rb", "1a", 0, 0, 0], ["Cu", "2i", 0.4603, 0.0746, 0.1445], ["Th", "1b", 0, 0, 0.5], ["Cl", "2i", 0.1741, 0.6852, 0.4048], ["Cl", "2i", 0.1779, 0.21, 0.2675], ["Cl", "2i", 0.3183, 0.233, 0.8678], ["Cl", "2i", 0.3254, 0.8139, 0.7502]]}}, "notes_on_the_results": {"notes": ["DFT reaches this structure both by itself and after a learned potential has taken the relaxation's first steps. No distortion of lower symmetry was looked for, except any that an order of spins or orbitals brings, so the crystal may be unstable against one.", "The crystal's relaxation moved far from the starting structure.", "Through its 4 Cl, Cu shares an edge with 1 Cu, and corners with 2 Th. Through its 6 Cl, Th shares corners with 4 Cu. That count leaves out Rb.", "The crystal's strongest bonds, judged by their lengths, formed layers before its relaxation, and now form a three-dimensional network. A bond that joins them, Rb–Cl, has shortened from 5.11 to 3.73 Å.", "Spin–orbit coupling changes the gap by at most a third, and on average narrows the direct gaps by under a third of the least one, so the bands are taken not to be inverted by it."], "on_the_method": {"known_error": "On compounds with a large volume per atom in our tests, it missed measured formation enthalpies by 0.06 eV per atom and volumes by 1.7% on average. Its competing phases and elements may have used any of our builds. Put on one zero, their energies agreed within 0.13 meV per atom in nine of ten, but about one magnetic run in fifty ended in another state."}}, "run_times": {"relaxation_and_ground_state": ["The learned potential PET-MAD, first guess at the structure, which DFT may not use (12 atoms): 19 s on 4 vCPUs (AMD EPYC).", "Our DFT code, r²SCAN+rVV10 single point, 33 runs: from 7 s (12 atoms, 72 k-points, spin-polarised, light settings) to 49 s (48 atoms, 20 k-points, spin-polarised, light settings) on 16 vCPUs (Intel Xeon), summing to 12 min.", "Our DFT code, r²SCAN+rVV10 relaxation, 6 runs (spin-polarised): from 18 s (12 atoms, 36 k-points, 2 steps) to 1.7 min (12 atoms, 72 k-points, 11 steps) on 16 vCPUs (Intel Xeon), summing to 4.5 min.", "Our DFT code, r²SCAN+rVV10 single point with band energies, 3 runs (24 atoms, spin-polarised): from 27 s (24 k-points, bands at 10 k-points) to 2.0 min (72 k-points, bands at 117 k-points) on 16 vCPUs (Intel Xeon), summing to 4.0 min.", "Our DFT code, r²SCAN+rVV10+SOC single point with band energies, 2 runs (24 atoms, 24 k-points): 1.7 min (with a search for the band edges over many further k-points) and 2.0 min (bands at 10 k-points) on 16 vCPUs (Intel Xeon).", "Together these used 6.5 vCPU-hours."]}}